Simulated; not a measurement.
{"property": "adsorption energy", "adsorbate": "pyridine", "adsorbate_name": "pyridine", "adsorbate_formula": "C5H5N", "surface": "bare α-Al₂O₃(1-102)", "series": ["Adsorption of pyridine on bare Al₂O₃, changing its form and face", "Adsorption of pyridine on α-Al₂O₃(1-102), changing how the surface is ended"], "definition": "The energy of the slab with one adsorbate, less those of the relaxed clean slab and the free adsorbate, so that a negative one means binding. It has no zero-point, thermal or spin–orbit term.", "method": "Plane-wave PAW DFT, with a dipole correction and Gaussian smearing of 0.01 eV, extrapolated to none. r²SCAN+rVV10 relaxed the slabs at a cutoff of 570 eV with the Γ point. rev-vdW-DF2, RPBE-D3, HSE06-D3 and ωB97M-V are self-consistent single points on those structures, at 510 eV (570 for ωB97M-V). D3 is the dftd3 library's, with zero damping for RPBE and Becke–Johnson damping for HSE06. The free adsorbate is in a box, at Γ, relaxed from a conformer that the learned potential OrbMol chose. The DFT code's cutoffs are the middle of a smooth edge, and its single points have its search for lower electronic states. The slab's runs have no spin, and that with the adsorbate was tested for a magnetic state.", "slab": "The slab was cut from the bulk crystal, with 3 layers of five planes, of which the lowest is held. Its back is bare and relaxed. Its cell has 90 O and 60 Al, and one adsorbate on one side, which is 0.82 per nm².", "search": "The learned potential PET-MAD with D3 and another learned potential proposed poses from 240 starts and 64 further moves. DFT took a few steps in 10 trials, and went on to relax 3. The search was for the whole molecule, and didn't look for its reactions, whose products may lie much lower. Starts were put in contact, so a barrier may lie between the gas and a structure here.", "known_errors": "Against 25 measured energies of small molecules on bare MgO, TiO₂ and ZnO, r²SCAN+rVV10 passed our check. It missed them by 0.12 eV on average (20% of their mean), always binding too strongly, and changes between like cases by 0.08 eV (23%). The other methods' errors in the energies were 9% in rev-vdW-DF2, 17% in RPBE-D3, 24% in HSE06-D3 and 19% in ωB97M-V. In 76 adsorptions of molecules on silicon and, less often, its oxide and nitride, mostly weak ones, the mean differences from our values corrected to CCSD(T) were 8% (0.05 eV) for r²SCAN+rVV10, 10% for rev-vdW-DF2, 12% for ωB97M-V, 15% for RPBE-D3 and 17% for HSE06-D3. In 70 random cases, two searches that were at least as thorough as this one differed by over 0.05 eV in five (by up to 1.2 eV, or about 50%), and in a sixth only one of them found a minimum with the molecule whole. So a lower structure is missed in a few per cent or more. In 25 cases, 1.3 to 2 times the area moved the energy by 0.02 eV on average (1%), and 0.19 at most. In 27 cases on nine crystalline faces, a slab half as thick again moved it by 0.01 eV on average (1%) and 0.08 at most, but on rutile TiO₂(110) the thickness moved it by up to 0.3 eV (12%).", "adsorption_energy_eV": {"r²SCAN+rVV10": -1.81, "rev-vdW-DF2": -1.65, "RPBE-D3": -1.6, "HSE06-D3": -1.85, "ωB97M-V": -1.84}, "agreement": "The 5 functionals agree on the sign. They span 0.25 eV, or 14% of r²SCAN+rVV10's value.", "log10_of_the_desorption_rate_per_s": {"about": "Only an estimate, which takes the binding energy for the barrier. Its prefactor of 1e16 per second is assumed, and could be off by two or three powers of ten. Each 0.1 eV of error in the energy is about another, and r²SCAN+rVV10 mostly binds too strongly, so the true rate is probably higher, and may lie outside the range. A reaction may come first.", "150 °C": {"r²SCAN+rVV10": -6, "range_over_the_functionals": [-6, -3]}, "300 °C": {"r²SCAN+rVV10": 0, "range_over_the_functionals": [0, 2]}}, "in_r²SCAN+rVV10": {"geometry": {"about": "A bond here is a distance within 0.4 Å of the sum of two covalent radii, or 0.3 Å with H.", "binding": "Its N is bonded to 1 Al of the surface.", "bonds_to_the_surface": {"adsorbate N (which had bonds to 2 C) to surface Al (which had bonds to 5 O)": {"ang": [2.0], "bond_index_ICOBI": [0.41]}}, "height_of_its_lowest_N_over_the_outermost_O_ang": 1.61, "angles_free_and_adsorbed_deg": {"at its bonded N": [[117.1], [119.4]]}, "largest_move_in_the_slab_but_for_H_ang": {"Al": 0.19}, "shortest_distance_to_its_periodic_images_ang": 7.37}, "parts_of_the_energy_eV": {"straining_the_slab": 0.29, "straining_the_adsorbate": 0.03, "joining_the_two_in_those_shapes": -2.13}, "rVV10's_term_within_the_whole_eV": -0.35, "bader_charges_e": {"net_on_the_adsorbate's_atoms": 0.01, "at_its_closest_bonds_before_and_after": {"adsorbate N (which had bonds to 2 C)": [-1.24, -1.43], "surface Al (which had bonds to 5 O)": [2.58, 2.59]}}, "dipole_of_the_free_adsorbate_debye": 2.27, "shift_of_the_vacuum_level_on_adsorption_eV": -1.14, "other_relaxed_structures": [{"binding": "Its N is bonded to 1 Al of the surface.", "closest_bonds": ["adsorbate N (which had bonds to 2 C) to surface Al (which had bonds to 5 O), 2.03 Å"], "energy_from_the_same_zero_eV": -1.69}], "structure": {"about": "In Å, from the slab's nearest atom, with z along the outward normal.", "cell_ang": [[10.798, 0.0, 0.0], [0.674, 11.272, 0.0], [0.0, 0.0, 30.0]], "adsorbate": ["C -1.57 1.65 4.16", "C -2.07 0.46 3.66", "C -1.53 -0.05 2.50", "N -0.56 0.58 1.83", "C -0.05 1.72 2.32", "C -0.53 2.28 3.49", "H -1.98 2.09 5.07", "H -2.87 -0.07 4.16", "H -1.85 -1.00 2.07", "H 0.76 2.16 1.74", "H -0.10 3.21 3.85"], "nearest_atoms_of_the_slab": ["Al 0.00 0.00 0.00", "O 2.21 2.73 0.22", "O -0.21 -1.81 0.24", "O -0.22 1.81 -0.73", "O 1.77 0.07 0.22", "Al -3.54 -1.01 -0.21", "O -1.91 -0.23 -0.70", "Al -1.10 3.50 -0.21", "O -2.45 2.33 0.21", "Al 3.10 1.24 -0.21", "O 0.55 4.29 -0.71", "Al 1.26 2.62 -1.48", "O -2.65 -2.72 -0.70", "Al 2.45 4.50 -0.21", "O -4.41 0.48 0.22", "Al -1.14 -1.85 -1.45", "Al -1.99 1.46 -1.47", "O -4.88 -2.18 0.22"]}}, "orbital_levels_from_the_vacuum_eV": {"about": "A thin slab's edges differ from a thick crystal's, and may be those of either face. An empty level within 1.2 eV of the vacuum is left out.", "r²SCAN+rVV10": {"clean_slab_over_the_whole_zone": {"highest_filled": -6.55, "lowest_empty": -1.76}, "free_adsorbate": {"highest_filled": -6.22, "lowest_empty": -1.66}, "with_the_adsorbate_on_the_mesh": {"highest_filled": -5.44, "lowest_empty": -2.22, "shares_of_those_on_the_adsorbate": [0.0, 0.96]}}, "HSE06": {"clean_slab_over_the_whole_zone": {"highest_filled": -7.35, "lowest_empty": -1.57}, "free_adsorbate": {"highest_filled": -7.09, "lowest_empty": -1.31}, "with_the_adsorbate_on_the_mesh": {"highest_filled": -6.23, "lowest_empty": -1.82, "shares_of_those_on_the_adsorbate": [0.0, 0.96]}}}, "runs_below": "They are those on the slab with its adsorbate, and any that ran out of memory. The references' had like inputs, and are left out with their warnings. The first steps were stopped after six on purpose, which the DFT code can call a failure.", "run_times": ["relaxations with a learned potential, and not DFT (161 atoms): 34 s on one shared H100.", "search for poses with the learned potential PET-MAD-S 1.6.0 and D3 (161 atoms): 1,983 s on 16 vCPUs (AMD EPYC).", "r²SCAN+rVV10 first steps from several poses in the DFT code, 3 runs (161 atoms): 129 to 341 s each on 8 vCPUs (AMD EPYC).", "r²SCAN+rVV10 relaxation, 3 runs (161 atoms): 27 to 210 s each on 8 vCPUs (AMD EPYC, Intel Xeon).", "r²SCAN+rVV10 single point, 2 runs (161 atoms): 177 to 1,006 s each on 8 vCPUs (AMD EPYC, Intel Xeon).", "rev-vdW-DF2 and RPBE single points (161 atoms): 38 s on 8 vCPUs (AMD EPYC).", "HSE06 single point (161 atoms): 724 s on 8 vCPUs (Intel Xeon).", "ωB97M-V single point (161 atoms): 1,753 s on 8 vCPUs (Intel Xeon)."]}